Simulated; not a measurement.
{"formula": "Rb2NaScBr6", "space_group": "I4/m", "property": "spin–orbit splittings at the band edges", "method": {"name": "r²SCAN with spin–orbit coupling", "program": "dft", "known_error": "In our tests on 11 semiconductors with no atom heavier than tellurium, r²SCAN's split-off energies were typically 5% under the measured ones (in Carrier and Wei, arXiv:cond-mat/0403409), while its gaps are usually too narrow, and its spin splittings have had only one test against measurement (Sakano et al., arXiv:1205.3005)."}, "notes": ["The bands, and so the gap, were made self-consistent with spin–orbit coupling, with no atom moved.", "The crystal has an inversion, which with time reversal keeps every level twofold, so no band's spins are split.", "Coordinates of k are in the reciprocal axes of the conventional cell.", "The remaining notes are on the crystal's structure and ground state.", "The gap of a halide in r²SCAN+rVV10 is typically 25 to 35% too narrow, by our tests."], "values": {"r²SCAN_gap_without_the_coupling_eV": 3.66, "r²SCAN_gap_with_the_coupling_eV": 3.57, "valence_top_at": "Γ", "conduction_bottom_at": "zone-boundary point k = (0.5, 0.5, 0)", "valence_spin_splitting_meV": 0, "valence_spin_splitting_coefficient_α_eV_Å": 0, "conduction_spin_splitting_meV": 0, "conduction_spin_splitting_coefficient_α_eV_Å": 0}, "structure": {"cell": {"a": 7.558, "c": 11.143}, "sites": [["Rb", "4d", 0, 0.5, 0.25], ["Na", "2a", 0, 0, 0], ["Sc", "2b", 0, 0, 0.5], ["Br", "4e", 0, 0, 0.2615], ["Br", "8h", 0.2049, 0.3146, 0]], "relaxed_in": "r²SCAN+rVV10", "starting_structure": "a calculated one from the Open Quantum Materials Database"}, "ground_state": {"method": "r²SCAN+rVV10", "program": "dft", "energy_above_hull_meV_per_atom": 0, "magnetic_order": "none"}, "notes_on_the_results": {"notes": ["Without the coupling, the conduction edge at the zone-boundary point k = (0.5, 0.5, 0) has three levels within 264 meV. With it, the second pair of levels there lies 212 meV higher than the first, and the third 270 meV higher. The closest fit to one threefold level has a split-off energy of 44 meV. That doesn't count as a value, since unrelated levels can fit so small an energy by chance.", "Without the coupling, the valence edge isn't a threefold level that lies clear of the other bands, so it gets no split-off energy."]}, "run_times": {"this_property": ["r²SCAN single point, 2 runs (10 atoms): 7 s (3×3×3 k-mesh) and 8 s (5×5×5 k-mesh) on 4 vCPUs (Intel Xeon).", "r²SCAN single point with band energies, 2 runs (10 atoms, 3×3×3 k-mesh): 9 s (bands at 53 k-points) and 14 s (bands at 33 k-points) on 4 vCPUs (Intel Xeon).", "r²SCAN+SOC single point with band energies (10 atoms, 3×3×3 k-mesh, with a search for the band edges over many further k-points): 10 s on 16 vCPUs (Intel Xeon).", "Together these used 5.2 vCPU-minutes."]}}